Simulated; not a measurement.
{"formula": "Ga8As7N", "space_group": "F-43m", "property": "thermal expansion", "method": {"name": "the quasi-harmonic approximation to first order (Grüneisen's relation), by finite displacements in r²SCAN", "program": "The DFT code for the forces and stresses, with our own scripts for the phonons and their sums", "known_error": "In our test of r²SCAN on 24 metals, mostly elements, the mean coefficient near 300 K was typically 10% from the measured one, and nine in ten were within 27%."}, "notes": ["The phonons are frozen waves at 3 special wavevectors, in supercells of up to 64 atoms, with the crystal pulled and pushed by up to 0.8%.", "The modes and the stiffness are kept as at 0 K, so above 300 K a real crystal's coefficient usually rises further than these do.", "The full quasi-harmonic approximation, which lets the crystal soften as it swells and here, as a simplification, takes each frequency as a straight line in the strain, is no surer than the first order.", "The listed modes are at the volume of 0 K, and their Grüneisen parameters are for pressure from all sides. A single mode's is less sure than a group's, above all at a low frequency.", "Left out are defects, melting and other changes of phase, and any anharmonicity beyond the modes' shift with strain.", "A mean coefficient is over the directions, and at one temperature unless a range is named. The bulk moduli are Reuss's bound. Those at 0 and 300 K are the static lattice's at those temperatures' volumes, so they have only the softening that comes from swelling. The modes are grouped by frequency, and their Grüneisen parameters are weighted by heat capacity. Those, the thermal pressures and any compliances are at the volume of 0 K with zero-point motion, and the mean coefficient is the thermal pressure over three times the modulus there.", "Wavevectors q are in the reciprocal axes of the conventional cell."], "caution": "The crystal's structure or ground state is in some doubt; see the notes after the results.", "values": {"mean_linear_expansion_at_300_K_1e-6_per_K": 7.2, "mean_linear_expansion_by_temperature_1e-6_per_K": {"100 K": 3.3, "200 K": 6.3, "300 K": 7.2, "400 K": 7.6, "500 K": 7.8, "700 K": 8.0, "1000 K": 8.1, "1300 K": 8.2}, "mean_linear_expansion_from_300_to_1000_K_1e-6_per_K": 7.9, "fully_quasi_harmonic_expansion_at_300_K_1e-6_per_K": 7.5, "mean_gruneisen_parameter_at_300_K": 0.92, "mean_frequency_by_third_of_the_modes_cm-1": {"lowest": 86, "middle": 200, "highest": 299}, "gruneisen_parameter_by_third_of_the_modes": {"lowest": 0.1, "middle": 1.4, "highest": 1.3}, "part_of_mean_expansion_by_third_of_the_modes_1e-6_per_K": {"lowest": 0.3, "middle": 3.6, "highest": 3.2}, "thermal_pressure_at_300_K_MPa_per_K": 1.6, "zero_point_swelling_percent_of_volume": 0.43, "volume_at_300_K_Å3_per_atom": 21.3, "density_at_300_K_g_per_cm3": 5.34, "static_bulk_modulus_GPa": 77, "bulk_modulus_at_0_K_GPa": 76, "bulk_modulus_at_300_K_GPa": 75, "heat_capacity_at_constant_pressure_at_300_K_J_per_K_mol_atoms": 23.1, "specific_heat_at_300_K_J_per_g_K": 0.337, "calculated_wavevectors": [{"at": "q = (1/2, 0, 0)", "percent_of_zone": 25.0, "modes_as_cm-1_and_gruneisen_parameter": [[46, 0.5], [46, 0.5], [69, -0.7], [70, 1.3], [70, -0.8], [70, -0.8], [73, -0.7], [83, 0.0], [86, -0.1], [86, -0.1], [87, -0.1], [89, 0.1], [89, 0.1], [98, 0.3], [98, 0.3], [103, 0.5], [105, -0.2], [175, 1.11], [188, 1.22], [188, 1.22], [190, 1.34], [196, 1.07], [215, 1.34], [215, 1.64], [215, 1.64], [217, 1.49], [221, 1.48], [225, 1.52], [225, 1.52], [232, 1.64], [232, 1.64], [234, 1.41], [245, 1.41], [252, 1.29], [267, 1.47], [269, 1.21], [269, 1.4], [269, 1.4], [274, 1.21], [274, 1.21], [280, 1.32], [280, 1.14], [285, 1.29], [285, 1.29], [287, 1.12], [404, 1.65], [404, 1.65], [416, 1.57]]}, {"at": "q = (1/2, 1/2, 0)", "percent_of_zone": 50.0, "modes_as_cm-1_and_gruneisen_parameter": [[49, -0.1], [66, 0.5], [67, -0.7], [71, -0.4], [81, 0.0], [82, 0.2], [83, -0.2], [86, -0.3], [88, 0.0], [93, 0.6], [95, -0.1], [98, 0.7], [101, 0.5], [103, 0.4], [108, 0.6], [108, 0.2], [117, 0.7], [157, 1.2], [168, 1.4], [185, 1.36], [185, 1.28], [186, 1.06], [192, 1.14], [207, 1.27], [216, 1.5], [217, 1.93], [222, 1.7], [224, 1.53], [226, 1.55], [229, 1.59], [235, 1.57], [237, 1.43], [247, 1.23], [252, 1.5], [265, 1.42], [267, 1.36], [271, 1.4], [272, 1.21], [273, 1.24], [273, 1.24], [279, 1.19], [279, 1.32], [286, 1.12], [287, 1.27], [288, 1.28], [403, 1.65], [409, 1.67], [425, 1.53]]}, {"at": "W", "percent_of_zone": 25.0, "modes_as_cm-1_and_gruneisen_parameter": [[74, 0.0], [75, -0.1], [75, 0.1], [78, 0.0], [86, 0.0], [87, 0.5], [87, 0.2], [90, 0.0], [93, 0.8], [94, 0.0], [98, 0.0], [98, 1.1], [115, 0.2], [116, 0.9], [118, 0.5], [119, 0.2], [132, 1.2], [147, 1.1], [149, 1.2], [150, 1.7], [183, 1.25], [186, 1.23], [189, 1.27], [190, 1.13], [216, 1.65], [218, 1.92], [219, 1.4], [219, 1.32], [220, 1.85], [232, 1.52], [234, 1.64], [235, 1.6], [246, 1.27], [256, 1.44], [265, 1.38], [265, 1.34], [270, 1.34], [271, 1.29], [272, 1.32], [272, 1.27], [279, 1.33], [284, 1.12], [287, 1.11], [289, 1.29], [289, 1.27], [410, 1.64], [412, 1.68], [429, 1.5]]}]}, "structure": {"cell": {"a": 11.057}, "sites": [["Ga", "16e", 0.1259, 0.1259, 0.1259], ["Ga", "16e", 0.6107, 0.6107, 0.6107], ["As", "4a", 0, 0, 0], ["As", "24g", 0.501, 0.25, 0.25], ["N", "4b", 0.5, 0.5, 0.5]], "relaxed_in": "r²SCAN", "starting_structure": "an ordered model of a disordered alloy, made by putting other elements into a structure from the Materials Project or the Crystallography Open Database and relaxing it with the learned potential PET-OMat"}, "ground_state": {"method": "r²SCAN", "program": "dft", "energy_above_hull_meV_per_atom": 135, "magnetic_order": "none"}, "notes_on_the_results": {"notes": ["As a check, a set that samples the zone more coarsely (2 special wavevectors, in supercells of up to 32 atoms) gives a mean coefficient of 7.2 × 10⁻⁶/K and a mean Grüneisen parameter of 0.91. Both sets were chosen by the learned potentials PET-OMAD and PET-MAD, which give 4.4 and 7.4 × 10⁻⁶/K for the mean coefficient, on structures that the potentials relaxed and DFT didn't.", "In the coarser set of wavevectors, the Grüneisen parameters of the groups of modes differ by up to 0.06, and their mean frequencies by up to 4%.", "Modes with a negative Grüneisen parameter cancel 4% of what the rest adds to the mean coefficient. In the coarser set that share is 7%.", "In DFT the crystal has no imaginary mode at the wavevectors that were calculated for these numbers, near the volume that zero-point motion gives it. The electrons are smeared by 0.25 eV, which can hide an instability that comes from states near the Fermi level. The crystal is stable throughout the zone in the learned potentials PET-OMAD, PET-MAD and PET-OMat, on structures that the potentials relaxed and DFT didn't.", "A separate calculation of its harmonic spectrum, by frozen waves, found no imaginary mode at its own wavevectors.", "The remaining notes are on the crystal's structure and ground state.", "The ground state's bands, in r²SCAN, touch or overlap only slightly, and that functional can close a real gap."]}, "run_times": {"this_property": ["The learned potential PET-OMAD, relaxation, and quasi-harmonic phonons in supercells (16-atom unit cell): 65 s on 4 vCPUs (AMD EPYC).", "The learned potential PET-MAD, relaxation, and quasi-harmonic phonons in supercells (16-atom unit cell): 95 s on 4 vCPUs (AMD EPYC).", "The learned potential PET-OMat, relaxation, and quasi-harmonic phonons in supercells (16-atom unit cell): 67 s on 4 vCPUs (AMD EPYC).", "r²SCAN single point, 27 runs: from 18 s (16 atoms, 5×5×5 k-mesh) to 15 min (64 atoms, 24 k-points) on 4 vCPUs, summing to 96 min.", "r²SCAN single point, 75 runs: from 25 s (32 atoms, 36 k-points) to 3.4 min (64 atoms, 3×3×3 k-mesh) on 16 vCPUs, summing to 89 min.", "r²SCAN single point, 8 runs: from 4 s (32 atoms, 60 k-points) to 6 s (64 atoms, 3×3×3 k-mesh) on one H100 GPU, summing to 36 s.", "Together these used 30 vCPU-hours and 36 s of an H100."]}}